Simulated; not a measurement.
{"material": "amorphous SiO₂/largely crystalline HfO₂ with an oxide layer of Li, at 10.9×10¹⁴ cations/cm²", "family": "thinner and thicker dipole layers between amorphous silica and largely crystalline hafnia", "design": {"dopant": "Li", "codopant": null, "share": 50, "cations": 12}, "added_cations_1e14_per_cm2": {"Li": 10.88}, "method": "Learned potentials made this structure. NEP89 quenched the two films, and PET-MAD relaxed them, and then, with every mass set to 25 u, melted the middle of the stack at 5000 K, held it at 3200 K for 4.5 ps, cooled it to 1400 K in 9 ps and then to 100 K, and relaxed it. r²SCAN at 500 eV (PAW, Γ point, dipole correction) then relaxed it for up to 12 steps, towards 0.12 eV/Å. Atoms tagged 0 stayed where the potentials put them, and those tagged 2 moved as one body. The undoped stacks' and crystalline oxides' values were calculated beforehand in the DFT code, with the same PAW files. A threshold shift is the vacuum step of a blank, which is the same stack with a layer of HfO₂, less this stack's. The blank's layer has as many cations as this one. What HSE06 adds to the blank is taken from a blank with eight. No cell was tested for whether bonds still join the silica to the hafnia.", "check_against_measurements": "At this dose the method failed its check. With La, Al and Y, mean shifts from the blank were 0.37 V off, where predicting no shift gives 0.29, though the three came out in the measured order. From the stack with no layer, which wasn't the check's zero, they were 0.20 V off. The measured values were interpolated or scaled from other doses, and the other elements and quantities are unchecked at this one. No measured shift was compared for Li.", "limits": "There is no silicon channel, gate metal or fixed charge, and the layer was put at the interface by hand. The potentials have no explicit long-range electrostatics. PET-MAD's energies favour large dipoles more than r²SCAN's do, so it probably exaggerates differences between layers. The slab's free faces can set its gap. The melt's height is fixed by an assumed volume for each oxide, which the added thickness mostly repeats.", "note": "This is one small glass. Its step scatters from glass to glass by 0.6 to 1.2 V, depending on the layer, so only the mean of many is a prediction. A state's shares are as the DFT code divides it among the atoms, and another division would give other shares.", "zero_of_the_shifts": "The blank only adds HfO₂ to HfO₂, which should shift nothing, yet its vacuum step lies 0.41 ± 0.05 V from that of the stack with no layer, for an unknown cause. So the zero of these shifts is unsure by about that much, and those from the blank were mostly more negative than the measured ones.", "threshold_shift_of_all_cells_V": {"mean": -1.073, "standard_error": 0.085, "cells": 125, "mean_from_the_stack_with_no_layer": -0.671}, "r2SCAN": {"vacuum_step_hafnia_less_silica_eV": -2.039, "slab_gap_eV": 3.746, "highest_filled_state_shares": {"O": 0.92, "Si": 0.01, "Hf": 0.03, "Li": 0.04}, "lowest_empty_state_shares": {"O": 0.41, "Si": 0.0, "Hf": 0.59, "Li": 0.0}, "threshold_shift_V": 0.229, "largest_force_left_eV_per_angstrom": 0.106, "dopants": {"Li": {"effective_coordination_number": 3.35, "oxygen_bond_angstrom": 1.992, "share_of_its_oxygens_on_Si": 0.62, "share_of_its_oxygens_on_Hf": 0.62}}, "Si_O_Si_bridges": 39, "oxygens_on_one_Si": 18, "O_O_bonds": 0}, "structure_from_the_learned_potentials": {"cell_angstrom": [10.5, 10.5, 28.0], "elements": "O Si Si Si O O O Si O O O Si Si O Si O Si Si Si O Si O O Si O O O Si Si O O O O O Si O O Si O O Si O O O O Si O O Si O O O O Si O Si O O O Si Si O O Si O O O O O O O O Hf O O Hf O O O O Hf O O Hf Hf O Hf O O O Hf O Hf O O O O O Hf O Hf O O O Hf O O Hf O O Hf Hf O O Hf O O O O Hf Hf O O O O Hf O Hf O O Hf O O O Hf O O O Hf O Hf O O Hf Li O Li Li Li Li O Li Li O O Li Li Li O Li Li O", "tags": "111000111110010001101110010110011100010110000011001010110000011100100001212122111212211222111112212121112212111121222211221111222212112222221121111111111111111111", "positions_angstrom": [[5.013, 3.028, 12.361], [4.166, 4.245, 11.561], [6.379, 7.421, 9.242], [1.159, 3.825, 6.06], [6.919, 7.622, 6.075], [6.469, 1.469, 6.297], [10.109, 4.362, 10.072], [8.963, 3.679, 11.01], [9.245, 1.589, 14.507], [7.612, 0.433, 11.314], [0.808, 7.816, 12.091], [8.874, 3.632, 6.385], [10.361, 4.846, 8.56], [4.314, 2.497, 14.84], [3.841, 4.795, 5.863], [1.033, 4.197, 7.646], [7.846, 0.888, 6.974], [8.226, 1.133, 10.023], [4.189, 9.445, 10.227], [4.77, 3.497, 5.464], [6.788, 5.885, 11.787], [9.832, 0.922, 10.07], [0.719, 9.692, 15.731], [8.081, 8.376, 6.959], [1.217, 0.791, 8.296], [7.873, 4.643, 11.81], [1.856, 8.238, 7.477], [5.507, 3.117, 13.93], [0.493, 10.482, 9.492], [8.982, 2.022, 6.678], [10.392, 9.069, 8.929], [5.217, 5.491, 11.744], [5.467, 8.478, 9.999], [7.16, 6.833, 13.048], [2.26, 1.358, 7.194], [3.602, 4.779, 7.463], [3.718, 9.927, 8.687], [7.756, 1.444, 15.122], [2.317, 4.683, 5.271], [7.994, 2.746, 10.102], [5.919, 9.636, 16.011], [7.567, 8.204, 8.519], [1.594, 2.268, 6.045], [10.159, 4.002, 5.434], [4.715, 6.122, 5.542], [6.066, 3.047, 6.348], [2.711, 4.479, 12.136], [4.494, 0.076, 11.293], [0.318, 7.854, 7.953], [0.245, 6.421, 8.726], [1.374, 10.24, 10.824], [8.157, 9.908, 6.418], [2.164, 9.545, 13.323], [4.162, 3.597, 8.405], [9.703, 2.936, 12.207], [1.959, 5.85, 15.609], [7.372, 3.883, 5.823], [3.384, 2.216, 8.006], [7.768, 0.681, 8.56], [3.17, 9.232, 7.31], [5.41, 7.195, 6.552], [4.128, 3.858, 9.976], [7.121, 6.526, 10.343], [1.854, 9.012, 11.786], [5.585, 6.609, 8.067], [2.811, 0.039, 6.417], [3.111, 8.404, 10.946], [9.612, 7.793, 6.832], [8.996, 4.578, 7.708], [4.389, 8.449, 6.62], [5.712, 3.369, 7.919], [1.973, 6.962, 16.793], [4.239, 0.021, 22.3], [4.75, 9.798, 14.974], [5.711, 0.022, 20.915], [3.923, 10.386, 18.671], [2.946, 8.778, 22.672], [8.231, 7.02, 20.721], [7.026, 8.63, 19.086], [9.22, 7.548, 15.143], [0.92, 3.419, 18.448], [8.234, 3.521, 20.722], [2.877, 0.326, 17.089], [4.239, 3.521, 22.303], [6.823, 5.274, 21.207], [4.412, 8.345, 18.455], [9.97, 3.246, 15.584], [5.706, 7.022, 20.913], [0.14, 1.771, 22.723], [0.139, 8.772, 22.726], [2.635, 3.035, 15.681], [5.667, 3.472, 17.42], [7.543, 3.699, 18.084], [7.274, 1.891, 19.064], [1.489, 5.353, 19.058], [2.986, 0.022, 20.715], [5.387, 8.77, 22.728], [1.81, 9.005, 18.892], [9.491, 3.521, 22.304], [1.153, 2.752, 14.392], [1.572, 5.276, 21.201], [4.472, 1.68, 19.236], [9.352, 10.226, 17.733], [7.999, 2.466, 16.375], [1.576, 1.773, 21.2], [0.455, 7.024, 20.91], [0.962, 4.658, 16.245], [6.826, 1.771, 21.208], [0.703, 2.048, 16.809], [1.244, 1.597, 19.158], [6.104, 6.995, 18.155], [7.734, 6.237, 14.924], [5.711, 3.522, 20.916], [6.814, 5.262, 19.163], [1.575, 8.774, 21.199], [0.46, 0.023, 20.91], [0.137, 5.273, 22.726], [5.384, 5.273, 22.729], [9.574, 4.026, 17.771], [4.412, 3.587, 18.882], [9.489, 7.022, 22.303], [8.237, 0.015, 20.723], [3.302, 4.945, 15.435], [6.386, 8.09, 16.328], [1.421, 6.536, 14.287], [7.645, 10.482, 18.6], [2.984, 3.524, 20.719], [9.494, 0.019, 22.302], [8.197, 5.274, 22.677], [8.2, 1.774, 22.678], [0.896, 0.039, 17.575], [2.944, 5.278, 22.672], [2.825, 3.356, 17.708], [4.368, 5.794, 18.344], [6.824, 8.772, 21.206], [2.979, 7.031, 20.717], [0.458, 3.524, 20.911], [2.947, 1.774, 22.672], [4.236, 7.023, 22.301], [5.387, 1.771, 22.729], [2.81, 7.087, 18.591], [7.365, 10.414, 15.533], [8.197, 8.771, 22.679], [0.31, 8.387, 14.068], [5.256, 4.784, 16.061], [8.962, 4.7, 14.695], [4.151, 10.065, 13.136], [0.054, 5.9, 17.58], [5.852, 1.243, 11.559], [1.147, 3.358, 12.521], [7.08, 5.708, 16.783], [9.018, 9.313, 15.951], [8.219, 3.579, 13.346], [5.791, 10.421, 17.495], [9.687, 9.749, 13.277], [8.183, 9.322, 12.202], [0.392, 0.64, 14.259], [1.896, 6.17, 12.431], [6.753, 2.014, 13.974], [9.293, 1.016, 12.459], [2.887, 9.773, 15.321], [6.14, 4.514, 14.401]]}, "structure_after_r2SCAN": {"cell_angstrom": [10.5, 10.5, 28.0], "elements": "O Si Si Si O O O Si O O O Si Si O Si O Si Si Si O Si O O Si O O O Si Si O O O O O Si O O Si O O Si O O O O Si O O Si O O O O Si O Si O O O Si Si O O Si O O O O O O O O Hf O O Hf O O O O Hf O O Hf Hf O Hf O O O Hf O Hf O O O O O Hf O Hf O O O Hf O O Hf O O Hf Hf O O Hf O O O O Hf Hf O O O O Hf O Hf O O Hf O O O Hf O O O Hf O Hf O O Hf Li O Li Li Li Li O Li Li O O Li Li Li O Li Li O", "tags": "111000111110010001101110010110011100010110000011001010110000011100100001212122111212211222111112212121112212111121222211221111222212112222221121111111111111111111", "positions_angstrom": [[4.974, 2.962, 12.297], [4.132, 4.201, 11.544], [6.378, 7.418, 9.231], [1.159, 3.825, 6.06], [6.919, 7.622, 6.075], [6.469, 1.469, 6.297], [10.119, 4.361, 10.081], [8.948, 3.675, 10.985], [9.186, 1.426, 14.399], [7.586, 0.449, 11.289], [0.79, 7.736, 11.98], [8.874, 3.632, 6.385], [10.361, 4.846, 8.56], [4.256, 2.334, 14.748], [3.841, 4.795, 5.863], [1.033, 4.197, 7.646], [7.846, 0.888, 6.974], [8.228, 1.142, 10.006], [4.184, 9.423, 10.204], [4.77, 3.497, 5.464], [6.74, 5.843, 11.758], [9.83, 0.905, 10.087], [0.662, 9.553, 15.62], [8.081, 8.376, 6.959], [1.217, 0.791, 8.296], [7.835, 4.614, 11.781], [1.856, 8.238, 7.477], [5.448, 2.995, 13.868], [0.492, 10.48, 9.481], [8.982, 2.022, 6.678], [10.392, 9.069, 8.929], [5.171, 5.452, 11.734], [5.482, 8.484, 9.996], [7.088, 6.777, 13.033], [2.26, 1.358, 7.194], [3.602, 4.779, 7.463], [3.718, 9.927, 8.687], [7.7, 1.293, 15.016], [2.317, 4.683, 5.271], [8.008, 2.754, 10.044], [5.863, 9.479, 15.896], [7.567, 8.204, 8.519], [1.594, 2.268, 6.045], [10.159, 4.002, 5.434], [4.715, 6.122, 5.542], [6.066, 3.047, 6.348], [2.667, 4.408, 12.102], [4.46, 0.045, 11.285], [0.318, 7.854, 7.953], [0.245, 6.421, 8.726], [1.379, 10.213, 10.803], [8.157, 9.908, 6.418], [2.118, 9.441, 13.266], [4.162, 3.597, 8.405], [9.649, 2.896, 12.186], [1.894, 5.69, 15.464], [7.372, 3.883, 5.823], [3.384, 2.216, 8.006], [7.768, 0.681, 8.56], [3.17, 9.232, 7.31], [5.41, 7.195, 6.552], [4.102, 3.846, 9.966], [7.094, 6.51, 10.336], [1.835, 8.942, 11.716], [5.585, 6.609, 8.067], [2.811, 0.039, 6.417], [3.106, 8.359, 10.885], [9.612, 7.793, 6.832], [8.996, 4.578, 7.708], [4.389, 8.449, 6.62], [5.712, 3.369, 7.919], [1.929, 6.81, 16.644], [4.162, -0.128, 22.168], [4.684, 9.636, 14.875], [5.634, -0.126, 20.783], [3.864, 10.243, 18.535], [2.869, 8.63, 22.54], [8.154, 6.872, 20.589], [6.964, 8.494, 18.967], [9.182, 7.418, 15.08], [0.848, 3.281, 18.321], [8.157, 3.373, 20.59], [2.816, 0.19, 16.966], [4.162, 3.373, 22.171], [6.746, 5.126, 21.075], [4.349, 8.199, 18.363], [9.913, 3.097, 15.449], [5.629, 6.874, 20.781], [0.063, 1.622, 22.591], [0.062, 8.624, 22.594], [2.574, 2.874, 15.568], [5.601, 3.319, 17.298], [7.484, 3.555, 17.957], [7.212, 1.74, 18.945], [1.425, 5.217, 18.931], [2.908, -0.126, 20.582], [5.31, 8.622, 22.596], [1.732, 8.854, 18.759], [9.414, 3.373, 22.171], [1.103, 2.585, 14.276], [1.495, 5.127, 21.069], [4.424, 1.529, 19.125], [9.292, 10.087, 17.621], [7.952, 2.299, 16.28], [1.499, 1.625, 21.068], [0.378, 6.876, 20.778], [0.908, 4.503, 16.123], [6.749, 1.623, 21.076], [0.628, 1.904, 16.698], [1.181, 1.459, 19.038], [6.037, 6.852, 18.055], [7.684, 6.129, 14.869], [5.634, 3.374, 20.784], [6.718, 5.099, 19.05], [1.498, 8.626, 21.066], [0.383, -0.125, 20.777], [0.06, 5.124, 22.594], [5.307, 5.124, 22.597], [9.509, 3.891, 17.646], [4.342, 3.433, 18.749], [9.412, 6.874, 22.171], [8.16, -0.133, 20.59], [3.236, 4.789, 15.292], [6.326, 7.939, 16.231], [1.315, 6.372, 14.156], [7.578, 10.341, 18.46], [2.906, 3.376, 20.587], [9.417, -0.129, 22.17], [8.12, 5.126, 22.544], [8.123, 1.626, 22.546], [0.826, -0.091, 17.447], [2.866, 5.129, 22.54], [2.76, 3.212, 17.587], [4.297, 5.65, 18.19], [6.747, 8.624, 21.074], [2.902, 6.883, 20.585], [0.381, 3.376, 20.778], [2.87, 1.626, 22.539], [4.159, 6.875, 22.169], [5.31, 1.623, 22.597], [2.741, 6.941, 18.45], [7.305, 10.261, 15.424], [8.12, 8.623, 22.547], [0.246, 8.25, 13.955], [5.166, 4.681, 15.98], [8.885, 4.574, 14.634], [4.094, 9.992, 13.075], [-0.017, 5.762, 17.415], [5.81, 1.219, 11.49], [1.111, 3.267, 12.439], [7.03, 5.562, 16.706], [8.982, 9.201, 15.828], [8.112, 3.489, 13.28], [5.717, 10.272, 17.371], [9.626, 9.615, 13.181], [8.1, 9.276, 12.091], [0.362, 0.499, 14.151], [1.818, 6.077, 12.302], [6.69, 1.889, 13.894], [9.26, 0.944, 12.397], [2.822, 9.617, 15.219], [6.08, 4.384, 14.345]]}, "run_times": ["melt and quench of 2 cells with the learned potential PET-MAD, 64 runs (162 atoms): 2,382 to 5,534 s each on 4 vCPUs (AMD EPYC, Intel Xeon).", "r²SCAN relaxation, 125 runs (162 atoms): 84 to 815 s each on 16 vCPUs (AMD EPYC, Intel Xeon).", "HSE06 single point, 4 runs (162 atoms): 413 to 590 s each on 16 vCPUs (AMD EPYC)."]}